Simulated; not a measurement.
{"fragment": "CH3", "formula": "CH3", "covered_by": "F*, 21 in the cell, or 16.9 a nm²", "face": "tetragonal WSi₂(112)", "about": "Part of a network of reactions for the thermal atomic layer deposition of WSi2 on itself. The slab was cut from the crystal at rev-vdW-DF2's lattice (a = 3.226, c = 7.858 Å), and is 8.4 Å thick, with its lowest 57% of atoms held and Si outermost. In rev-vdW-DF2 it had the lowest surface energy of 19 endings of 9 low-index faces that aren't polar, each in its smallest cell, at chemical potentials midway between those of the film's equilibria with its two neighbouring solids. In rev-vdW-DF2's tests of this slab with Cl, CO and an adatom, a finer k-mesh than the energies' moved an energy of adsorption by up to 0.005 eV (0.3%), a wider cell (where the site was the same) by 0.04 eV (2.4%), and more held layers by 0.09 eV (5.5%), where the percentages are of those energies' mean size. Its outer atoms shift off their symmetric places, in patterns that lie within 0.02 eV a cell of one another. The film is taken to be this form of the crystal, though it may grow in another, or be amorphous.", "method": "Plane-wave PAW DFT in our DFT code. rev-vdW-DF2 made the structures and vibrations, from starts that learned potentials proposed, and r²SCAN+rVV10, optB88-vdW and RPBE are single points on those structures. optB88-vdW is close kin to rev-vdW-DF2, so their agreement shows little. RPBE has no dispersion, so it binds large fragments too weakly, to the slab and to each other. A star marks what is adsorbed. Energies are electronic, with no zero-point energy unless they say so. PET-MAD ran with D3 dispersion. The slab is W24Si60, with its lowest 48 atoms held, in a cell of 1.24 nm² by 25 Å, with a dipole correction. Its k-mesh is 2×2 shifted for structures and 3×3 for energies, which are extrapolated from a Gaussian smearing of 0.2 eV. Each energy had a search for lower electronic states. rev-vdW-DF2's also tested for a magnet, and the other methods have spin only where it found one. In a bond or a structure the slab's atoms are marked (s) and the layer's (l), and z is from the slab's highest atom under the layer alone. Atoms count as bonded within 1.22 times the sum of their covalent radii plus 0.1 Å, and hollows of different stacking aren't told apart. Wavenumbers are with the slab held still, so by the reduced mass the stretch of a bond to one of its atoms is too low, by up to about half where that atom is much the lighter. The layer is held still too, so the stretch of a heavy atom's bond to one of its light atoms can be several times too low. The layer's copies are spectators, and whatever the equation names is added to them. Every structure has that same count, which stay whole on the slab but are arranged anew, and its energy is taken against the layer alone, as its own search arranged it, which needn't be the lowest way. What is added can squeeze the spectators into the rest of a small cell, which can cost more than on a wide face at this coverage. Only a metal atom that is added, bare or in a complex, may bond to spectators, and not if one of its ligands is their like. Any other bond to one counts as another species, and so as another step. Whether such a layer would form, or last at a process's temperature, isn't tested here.", "the_layer_alone_in_rev-vdW-DF2": {"copies_by_their_bonds": {"F to 1 Si": 13, "F to 1 Si and 1 W": 4, "F to 2 Si": 4}, "it_rebuilds_the_face": "It moves atoms of the slab by up to about 1.4 Å."}, "known_errors": ["Against 9 binding energies of H, O and small molecules on Ru, Rh and Ir, derived from measurements, the mean absolute error was 0.33 eV (29% of the mean size) in rev-vdW-DF2, 0.49 (43%) in r²SCAN+rVV10, 0.33 (29%) in optB88-vdW and 0.29 (25%) in RPBE. In rev-vdW-DF2, all of them were too strong. RPBE's error is mostly that of NH₃ and two alkanes, which it binds too weakly or not at all. In rev-vdW-DF2, 7 differences between them of over 0.2 eV (0.61 on average) were 25% off, and 100% had the right sign. So rev-vdW-DF2 missed our pass mark (0.2 eV and 25%, with differences under 50% off and 85% right in sign). Trends between faces are barely tested. No measured case had a halogen, a precursor or a large ligand, or was on Mo or a compound.", "That check is of clean faces. Among spectators only two values were checked, water's binding among O on Ru and CO's barrier to burning among O on Rh (with 0.44 of a layer, against the measured 0.5), and the mean absolute error was 0.18 eV (20% of the mean size) in rev-vdW-DF2, 0.33 (37%) in r²SCAN+rVV10, 0.18 (21%) in optB88-vdW and 0.27 (30%) in RPBE. These are too few for a pass.", "A lower arrangement may exist. A fragment that is no step's reactant has seldom had such a start.", "Of 161 random states and tops on covered faces, a search twice as long from another seed found one lower by over 0.1 eV for 29 (18%), by 1.12 eV at most, and only a higher one for 25. It found one for 1 of the 2 that had none.", "In 14 random cases with no spin in the narrower cells, VASP's r²SCAN+rVV10 gave the saddles' heights over their two ends within 0.008 eV of this program's on average (1.0% of their mean size), and 0.04 eV at worst."], "search": "The learned potential PET-MAD relaxed 124 starts, and then 64 changes to the lowest. Some were set aside, as one of the slab's atoms left its site (38 starts); it bonded to a spectator (5 starts); a spectator rose out of contact with the slab (4 starts). Another learned potential relaxed the lowest again. DFT relaxed 4 of the proposed structures.", "reaction": "CH3(g) → CH3*", "its_energy_eV": {"covered": {"rev-vdW-DF2": -2.09, "r²SCAN+rVV10": -2.11, "optB88-vdW": -2.12, "RPBE": -1.23, "range": "0.89 eV, 47% of their mean size (0.03 eV without RPBE)", "signs": "agree"}, "clean": {"rev-vdW-DF2": -2.9, "r²SCAN+rVV10": -2.87, "optB88-vdW": -2.87, "RPBE": -2.54}}, "rise_from_the_clean_face_eV": {"rev-vdW-DF2": 0.8, "r²SCAN+rVV10": 0.75, "optB88-vdW": 0.76, "RPBE": 1.3, "range": "0.55 eV, 61% of their mean size (0.05 eV without RPBE)", "signs": "agree"}, "in_rev-vdW-DF2": {"bonded": "C to 1 Si", "bonded_on_the_clean_face": "C to 1 Si", "bonds_to_the_slab_Å": {"C1–Si(s)": [1.85]}, "own_bonds_Å": {"C1–H2": 1.1, "C1–H3": 1.1, "C1–H4": 1.1}, "bader_charge_e": -0.56, "bader_charges_e": {"C1": -0.76, "H2": 0.07, "H3": 0.06, "H4": 0.07}, "work_function_eV": {"the_layer_alone": 6.75, "with_it": 6.26}, "to_the_nearest_spectators_Å": ["C1–F(l) 2.71", "C1–F(l) 2.85", "H4–F(l) 2.88"], "structure_Å": "C1 0.00 0.00 1.60; H2 -0.41 0.99 1.86; H3 0.97 -0.14 2.10; H4 -0.70 -0.78 1.92; Si(s) 0.28 -0.09 -0.23; F(l) 1.25 1.29 -0.43; F(l) 1.84 -1.08 -0.30; F(l) -2.74 -2.44 0.74"}, "notes_on_the_results": {"doubts": ["CH3*, with the layer, moves an atom of the slab by about 1.24 Å, so it doesn't simply lie on the face as that was cut."]}, "run_times": ["a search for a fragment's layers with the learned potential PET-MAD (113 atoms): 4,293 s on 16 vCPUs (AMD EPYC).", "anneals by molecular dynamics, and relaxations with a learned potential, and not DFT (105 atoms): 107 s on one shared H100.", "relaxations with a learned potential, and not DFT, 2 runs (105 to 109 atoms): 1 to 2 s each on one shared H100.", "rev-vdW-DF2 relaxation of a slab in our DFT code, 9 runs (105 to 109 atoms): 70 to 268 s each on 16 vCPUs (AMD EPYC, Intel Xeon).", "rev-vdW-DF2 single point on a slab in our DFT code, with a search for lower electronic states, 3 runs (105 to 109 atoms): 23 to 285 s each on 16 vCPUs (AMD EPYC).", "a search for a fragment's poses with the learned potential PET-MAD (88 atoms): 124 s on 16 vCPUs (AMD EPYC).", "a search for a fragment's poses among spectators with the learned potential PET-MAD (109 atoms): 1,478 s on 16 vCPUs (Intel Xeon).", "r²SCAN+rVV10 single point on a slab in our DFT code, with a search for lower electronic states, 2 runs (105 to 109 atoms): 163 to 174 s each on 16 vCPUs (AMD EPYC).", "optB88-vdW single point on a slab in our DFT code, with a search for lower electronic states, 2 runs (105 to 109 atoms): 51 to 74 s each on 16 vCPUs (AMD EPYC).", "RPBE single point on a slab in our DFT code, with a search for lower electronic states, 2 runs (105 to 109 atoms): 33 to 42 s each on 16 vCPUs (AMD EPYC).", "rev-vdW-DF2 force constants of an adsorbate by finite differences in our DFT code (109 atoms): 415 s on 16 vCPUs (AMD EPYC)."]}